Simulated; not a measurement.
{"fragment": "O", "formula": "O", "covered_by": "O*, 20 in the cell, or 14.8 a nm²", "face": "Ru(10-15)", "about": "Part of a network of reactions for the thermal atomic layer deposition of Ru on itself. The slab was cut from the crystal at rev-vdW-DF2's lattice (a = 2.711, c = 4.276 Å), and is 7.2 Å thick, with its lowest 50% of atoms held. It has narrow (0001) terraces, between steps of both close-packed sorts. In rev-vdW-DF2's tests of this slab with Cl, CO and an adatom, a finer k-mesh than the energies' moved an energy of adsorption by up to 0.01 eV (0.6%), a wider cell (where the site was the same) by 0.01 eV (0.6%), and more held layers by 0.13 eV (7.0%), where the percentages are of those energies' mean size.", "method": "Plane-wave PAW DFT in our DFT code. rev-vdW-DF2 made the structures and vibrations, from starts that learned potentials proposed, and r²SCAN+rVV10, optB88-vdW and RPBE are single points on those structures. optB88-vdW is close kin to rev-vdW-DF2, so their agreement shows little. RPBE has no dispersion, so it binds large fragments too weakly, to the slab and to each other. A star marks what is adsorbed. Energies are electronic, with no zero-point energy unless they say so. PET-MAD ran with D3 dispersion. The slab is Ru80, with its lowest 40 atoms held, in a cell of 1.35 nm² by 22.5 Å, with a dipole correction. Its k-mesh is 2×2 shifted for structures and 3×3 for energies, which are extrapolated from a Gaussian smearing of 0.2 eV. Each energy had a search for lower electronic states. rev-vdW-DF2's also tested for a magnet, and the other methods have spin only where it found one. In a bond or a structure the slab's atoms are marked (s) and the layer's (l), and z is from the slab's highest atom under the layer alone. Atoms count as bonded within 1.22 times the sum of their covalent radii plus 0.1 Å, and hollows of different stacking aren't told apart. Wavenumbers are with the slab held still, so by the reduced mass the stretch of a bond to one of its atoms is too low, by up to about half where that atom is much the lighter. The layer is held still too, so the stretch of a heavy atom's bond to one of its light atoms can be several times too low. The layer's copies are spectators, and whatever the equation names is added to them. Every structure has that same count, which stay whole on the slab but are arranged anew, and its energy is taken against the layer alone, as its own search arranged it, which needn't be the lowest way. What is added can squeeze the spectators into the rest of a small cell, which can cost more than on a wide face at this coverage. Only a metal atom that is added, bare or in a complex, may bond to spectators, and not if one of its ligands is their like. Any other bond to one counts as another species, and so as another step. Whether such a layer would form, or last at a process's temperature, isn't tested here.", "the_layer_alone_in_rev-vdW-DF2": {"copies_by_their_bonds": {"O to 3 Ru": 14, "O to 2 Ru": 6}}, "known_errors": ["Against 9 binding energies of H, O and small molecules on Ru, Rh and Ir, derived from measurements, the mean absolute error was 0.33 eV (29% of the mean size) in rev-vdW-DF2, 0.49 (43%) in r²SCAN+rVV10, 0.33 (29%) in optB88-vdW and 0.29 (25%) in RPBE. In rev-vdW-DF2, all of them were too strong. RPBE's error is mostly that of NH₃ and two alkanes, which it binds too weakly or not at all. In rev-vdW-DF2, 7 differences between them of over 0.2 eV (0.61 on average) were 25% off, and 100% had the right sign. So rev-vdW-DF2 missed our pass mark (0.2 eV and 25%, with differences under 50% off and 85% right in sign). Trends between faces are barely tested. No measured case had a halogen, a precursor or a large ligand, or was on Mo or a compound.", "That check is of clean faces. Among spectators only two values were checked, water's binding among O on Ru and CO's barrier to burning among O on Rh (with 0.44 of a layer, against the measured 0.5), and the mean absolute error was 0.18 eV (20% of the mean size) in rev-vdW-DF2, 0.33 (37%) in r²SCAN+rVV10, 0.18 (21%) in optB88-vdW and 0.27 (30%) in RPBE. These are too few for a pass.", "A lower arrangement may exist. A fragment that is no step's reactant has seldom had such a start.", "Of 161 random states and tops on covered faces, a search twice as long from another seed found one lower by over 0.1 eV for 29 (18%), by 1.12 eV at most, and only a higher one for 25. It found one for 1 of the 2 that had none.", "In 14 random cases with no spin in the narrower cells, VASP's r²SCAN+rVV10 gave the saddles' heights over their two ends within 0.008 eV of this program's on average (1.0% of their mean size), and 0.04 eV at worst."], "search": "The learned potential PET-MAD relaxed 64 starts, and then 48 changes to the lowest. Some were set aside, as it bonded to a spectator (7 starts). Another learned potential relaxed the lowest again. DFT relaxed 5 of the proposed structures.", "reaction": "H2O(g) → O* + H2(g)", "its_energy_eV": {"covered": {"rev-vdW-DF2": 1.82, "r²SCAN+rVV10": 1.83, "optB88-vdW": 1.6, "RPBE": 2.46, "range": "0.86 eV, 45% of their mean size (0.23 eV without RPBE)", "signs": "agree"}, "clean": {"rev-vdW-DF2": -0.78, "r²SCAN+rVV10": -0.83, "optB88-vdW": -0.83, "RPBE": -0.46}}, "rise_from_the_clean_face_eV": {"rev-vdW-DF2": 2.6, "r²SCAN+rVV10": 2.66, "optB88-vdW": 2.43, "RPBE": 2.92, "range": "0.49 eV, 18% of their mean size (0.23 eV without RPBE)", "signs": "agree"}, "in_rev-vdW-DF2": {"bonded": "O to 2 Ru", "bonded_on_the_clean_face": "O to 2 Ru", "bonds_to_the_slab_Å": {"O1–Ru(s)": [1.89, 1.93]}, "bader_charge_e": -0.66, "work_function_eV": {"the_layer_alone": 6.89, "with_it": 6.91}, "wavenumbers_cm-1": "203 478 597", "to_the_nearest_spectators_Å": ["O1–O(l) 2.67", "O1–O(l) 2.70", "O1–O(l) 2.73"], "structure_Å": "O1 0.00 0.00 1.30; Ru(s) 0.40 1.40 0.04; Ru(s) 0.57 -1.30 0.06; O(l) 0.20 -2.67 1.28; O(l) -0.07 2.70 1.37; O(l) -1.48 1.20 -0.66"}, "run_times": ["a search for a fragment's layers with the learned potential PET-MAD (112 atoms): 3,385 s on 16 vCPUs (AMD EPYC).", "anneals by molecular dynamics, and relaxations with a learned potential, and not DFT (100 atoms): 160 s on one shared H100.", "relaxations with a learned potential, and not DFT, 2 runs (100 to 101 atoms): 2 s each on one shared H100.", "rev-vdW-DF2 relaxation of a slab in our DFT code, 10 runs (100 to 101 atoms): 103 to 641 s each on 16 vCPUs (AMD EPYC, Intel Xeon).", "rev-vdW-DF2 single point on a slab in our DFT code, with a search for lower electronic states, 3 runs (100 to 101 atoms): 35 to 941 s each on 16 vCPUs (AMD EPYC, Intel Xeon).", "a search for a fragment's poses with the learned potential PET-MAD (81 atoms): 63 s on 16 vCPUs (AMD EPYC).", "a search for a fragment's poses among spectators with the learned potential PET-MAD (101 atoms): 271 s on 16 vCPUs (Intel Xeon).", "r²SCAN+rVV10 single point on a slab in our DFT code, with a search for lower electronic states, 2 runs (100 to 101 atoms): 363 to 371 s each on 16 vCPUs (AMD EPYC).", "optB88-vdW single point on a slab in our DFT code, with a search for lower electronic states, 2 runs (100 to 101 atoms): 151 to 192 s each on 16 vCPUs (AMD EPYC, Intel Xeon).", "RPBE single point on a slab in our DFT code, with a search for lower electronic states, 2 runs (100 to 101 atoms): 77 to 96 s each on 16 vCPUs (AMD EPYC).", "rev-vdW-DF2 force constants of an adsorbate by finite differences in our DFT code (101 atoms): 177 s on 16 vCPUs (Intel Xeon)."]}